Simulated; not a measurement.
{"property": "capture of carriers at a defect's level", "host": "crystalline InGaZnO₄, with Ga and Zn ordered in rows", "formula": "InGaZnO4", "space_group": "P2/m", "defect": "N on a site of O next to Sn on a site of In", "symbol": "N_O–Sn_In", "level": "(+1/0)", "lies_on": "site 1 of In's 2 kinds (6 O at a mean 2.19 Å in the crystal) and site 2 of O's 4 kinds (1 Ga and 3 In at a mean 2.15 Å in the crystal)", "series": ["Capture at the levels of N_O–Sn_In in crystalline InGaZnO₄, with Ga and Zn ordered in rows", "Capture at the (+1/0) level of N_O in crystalline InGaZnO₄, with Ga and Zn ordered in rows, alone and with a neighbouring defect", "Capture at the (+1/0) level of Sn_In in crystalline InGaZnO₄, with Ga and Zn ordered in rows, alone and with a neighbouring defect"], "method": "Every value is calculated by DFT, and not measured, in our plane-wave PAW DFT code. Each is under its method's name: the screened hybrid HSE06; DD-r²SCAN, which is r²SCAN with a share of 1/ε∞ = 0.247 of unscreened exact exchange; the middle-range hybrid HISS; or plain r²SCAN, whose gap is too narrow. The cell has 168 sites, on r²SCAN's lattice, with one mean-value k-point and smooth cutoffs centred on 510 eV (HSE06 and HISS) and 540 eV (DD-r²SCAN and r²SCAN). Each charge's start came from a search of many sites, shapes and spins in r²SCAN and HSE06, on an earlier build. HSE06 relaxed those starts. To find two states that a downhill path joins, one charge's structure is then given the other charge and relaxed. Each method relaxed both states at those spins, and followed each along the line through the minima, with closed shells kept unpolarised. Lower electronic states were searched for at both minima's structures, and not at the other points. The points take a looser SCF tolerance than the default, which moved a test's energy by under 0.2 meV. Where the carrier leaves its orbital on the defect, the difference of the two curves is extended as a straight line. Levels have Kumagai and Oba's correction (Phys. Rev. B 89, 195205), and count from that method's own band edges. The ions beyond the cell are added, as a second vibration that a point charge displaces, to the relaxation energies, Huang–Rhys factors, light, barriers and cross-sections. Cross-sections follow Alkauskas, Yan and Van de Walle (Phys. Rev. B 90, 075202), on each method's anharmonic curves. All take HSE06's electron–phonon coupling with the bands within 26 meV of the edge, uncorrected for the cell's charge, and a point charge's Sommerfeld factor at HSE06's harmonic mean mass. That analysis is by our own code. There is no spin–orbit coupling, dispersion term, vibrational entropy or narrowing of the gap by vibrations.", "lab_check": {"result": "This kind missed most of the marks that were set before it was compared with measurements. Only its levels passed. The figures are HSE06's, mostly for Si, Ge and GaN, and no gate oxide or silicon nitride was checked.", "levels": "Passed in HSE06 and DD-r²SCAN, and missed in the other two. 55 of 57 were found, and missed by 0.13 eV on average (10% of the gap), and by up to 0.67. DD-r²SCAN's missed by 0.13, HISS's by 0.18 and r²SCAN's by 0.28. Differences within a host missed by 0.14 eV, which is 90% of their mean size, though those over 0.2 eV had the right sign in 93% of pairs. The only three in oxides (Ga₂O₃ and ZnO) were all about 0.4 eV too shallow (34 to 71% of their depth). HSE06's gaps of GaN and AlN are 8% too narrow, and the other hybrids' 5 to 16% too wide. Oxides' gaps may be further off.", "relaxation_energies": "Missed. 20 were too large by 0.17 eV on average (53% of the measured mean), as an offset and not a factor, and the other hybrids' were larger still. In GaN about 0.07 eV of that comes from how the measured ones are defined. Changes within a host were good to 28%, and those over 0.1 eV had the right sign in 96% of pairs. Ten phonon energies were 37% too low, largely as they leave out the ions beyond the cell.", "light": "Missed. All 16 energies were too low, by 0.45 eV on average (17%; DD-r²SCAN's missed by 12% and HISS's by 11%) and by up to 1.3 in ZnO, though changes over 0.2 eV within a host all had the right sign. Ten widths in GaN were within 11% on average, but their order was unreliable.", "cross_sections": "Missed badly. 30 of 44 got a value. The 16 that release under three times their relaxation energy were off by a median factor of 10, and by up to 10⁵. The other 14 were off by a median factor of about 6,000, and by up to 10¹⁰ or more, nearly all too low, as were all 7 at attractive centres.", "barriers": "Missed. The cross-sections' own had a value for only 11, which missed by 0.02 eV on average, or as much as their size. Of the 16 classical barriers on the curves, 8 were under 0.1 eV, and the rest were 0.12 to 2.3 eV. So a high barrier or a small cross-section here doesn't show that the real capture is slow."}, "known_error": "A random sample, of 69 levels of 25 defects, was repeated in HSE06 in a cell about twice as large, at one k-point. In gaps over 2 eV the levels moved by 0.3% of the gap on average, the relaxation energies by 1.5% of their mean and the barriers by 5% of theirs. In narrower gaps those were 1.3%, 7% and 27%, the last mostly in a few cases. Cross-sections typically moved under twofold, but at worst by over 10⁵ (in Ge). By the later, fuller set of those repeats, about one in nine distances between the minima, and one in seven Huang–Rhys factors, moved by 10% or more. Searching 26 crossings in all coordinates changed their barriers by about 20% of their mean, and lowered 5 by over 0.1 eV. In a small cell, VASP's HSE06 repeated 172 sums of the two relaxation energies to 0.3% of their mean in the wider gaps, and to 0.5% in the narrower. In one more it ended in another electronic state, and was 55% higher. A barrier that rests on an extended curve is rough. Searching 61 defects again, with three times the random moves, found a lower state at 7 of their 183 stable charges (4%).", "definitions": "Q is the mass-weighted distance along the straight line from the higher charge's minimum (x = 0) to the lower's (x = 1). A charge's relaxation energy is its energy at the other's structure above its own minimum. Its phonon energy is from the cell's curvature along Q about that minimum, and its Huang–Rhys factor counts the phonons in its relaxation. A barrier on the curves is the least classical energy at which the two states meet, with the carrier at its band's edge. Tunnelling or a crossing off the line can make a real activation energy far lower, and a repulsive centre's field adds to it. Marcus's is (released − λ)²/4λ, for the mean relaxation energy λ, where the two are within twofold. A capture is inverted if it releases more than the final charge's relaxation energy. Light's energies are vertical ones, between the level and that band's edge. They're given where they lie in the gap and both charges keep the carrier on the defect, and don't show that it glows. A width is at half height, for a Gaussian. It takes one vibration along the line for all those in the cell, and so is narrower than they would give wherever soft and stiff ones both take part. A cross-section is for direct capture by many phonons alone, into one final structure, and is the coefficient over √(3kT/m), with the density-of-states mass. It leaves out capture through excited or hydrogen-like states, other vibrations, Auger capture and light, so a real one can be far larger. The carrier is taken to be in its band, though many oxides trap holes by themselves. A host's atom between the sites, with an empty site beside it, has sometimes just swung aside by about 1 Å, with its bonds whole. A small v is a vacancy.", "notes_with_values_in_HSE06_unless_they_name_another_method": ["Some of these results are doubtful; see the notes after them."], "band_gap_eV": {"HSE06": 3.02, "DD-r²SCAN": 4.08, "HISS": 4.04, "r²SCAN": 1.79}, "level_above_valence_band_eV": {"HSE06": 0.96, "DD-r²SCAN": 1.64, "HISS": 1.57, "r²SCAN": 0.14}, "distance_between_the_minima_u½Å": {"HSE06": 2.8, "DD-r²SCAN": 2.96, "HISS": 3.11, "r²SCAN": 2.36}, "longest_move_of_an_atom_Å": {"HSE06": 0.15, "DD-r²SCAN": 0.17, "HISS": 0.19, "r²SCAN": 0.13}, "part_of_each_relaxation_energy_from_ions_beyond_the_cell_eV": 0.26, "states": [{"charge": 1, "net_spin_μB": 1, "structure_in_HSE06": "One N lies on a 4-fold site of O, with 1 Ga at 1.99 Å, 1 Sn at 2.14 Å and 2 In at 2.34 to 2.36 Å. One Sn lies on a 6-fold site of In, with 5 O at 2.08 to 2.11 Å and 1 N at 2.14 Å. Those two atoms are 2.14 Å apart.", "relaxation_is_a_rough_one_from_an_extended_curve_in": "r²SCAN", "relaxation_energy_eV": {"HSE06": 0.94, "DD-r²SCAN": 1.08, "HISS": 1.17, "r²SCAN": 0.6}, "phonon_energy_meV": {"HSE06": 27, "DD-r²SCAN": 28, "HISS": 28, "r²SCAN": 26}, "Huang_Rhys_factor": {"HSE06": 29.0, "DD-r²SCAN": 33.0, "HISS": 36.0, "r²SCAN": 17.0}}, {"charge": 0, "net_spin_μB": 0, "structure_in_HSE06": "One N lies on a 4-fold site of O, with 1 Ga at 1.92 Å, 1 Sn at 2.08 Å and 2 In at 2.17 Å. One Sn lies on a 6-fold site of In, with 1 N at 2.08 Å and 5 O at 2.10 to 2.16 Å. Those two atoms are 2.08 Å apart.", "relaxation_energy_eV": {"HSE06": 1.1, "DD-r²SCAN": 1.2, "HISS": 1.3, "r²SCAN": 0.88}, "phonon_energy_meV": {"HSE06": 31, "DD-r²SCAN": 32, "HISS": 32, "r²SCAN": 32}, "Huang_Rhys_factor": {"HSE06": 31.0, "DD-r²SCAN": 34.0, "HISS": 37.0, "r²SCAN": 23.0}}], "electron_capture": {"reaction": "N_O–Sn_In(+1) + e⁻ → N_O–Sn_In(0)", "centre": "attractive", "energy_released_eV": {"HSE06": 2.06, "DD-r²SCAN": 2.44, "HISS": 2.48, "r²SCAN": 1.65}, "Marcus's_barrier_eV": {"HSE06": 0.27, "DD-r²SCAN": 0.37, "HISS": 0.31, "r²SCAN": 0.28}, "emitted_light_eV": {"HSE06": 0.96, "DD-r²SCAN": 1.24, "HISS": 1.18, "r²SCAN": 0.77}, "its_width_at_0_K_eV": {"HSE06": 0.49, "DD-r²SCAN": 0.51, "HISS": 0.52, "r²SCAN": 0.47}, "absorbed_light_that_frees_the_carrier_eV": {"HSE06": 3.0, "DD-r²SCAN": 3.52, "HISS": 3.65}, "doubts_on_the_cross_section": "The coupling along the line is very weak, as it is where symmetry forbids it, so other vibrations, or a band just past the edge, may carry the capture. An attractive centre often captures much faster through its hydrogen-like states.", "direct_multiphonon_cross_section_at_300_K_cm²": {"HSE06": 7.6e-20, "DD-r²SCAN": 3.8e-21, "HISS": 1.2e-20, "r²SCAN": 2.8e-19}, "its_range_among_the_hybrids_in_decades": 1.3, "in_HSE06": {"coupling_eV_per_u½Å": 0.0005, "coupling_taken_at": "N_O–Sn_In(0)", "Sommerfeld_factor_at_300_K": 6.9, "coefficient_at_300_K_cm³_per_s": 1.8e-12, "cross_section_cm²": {"150 K": 2.6e-20, "450 K": 1.8e-19}, "its_activation_energy_near_300_K_eV": 0.05}}, "hole_capture": {"reaction": "N_O–Sn_In(0) + h⁺ → N_O–Sn_In(+1)", "centre": "neutral", "energy_released_eV": {"HSE06": 0.96, "DD-r²SCAN": 1.64, "HISS": 1.57, "r²SCAN": 0.14}, "barrier_on_the_curves_eV": {"HSE06": 0.0, "HISS": 0.04}, "Marcus's_barrier_eV": {"HSE06": 0.0, "DD-r²SCAN": 0.06, "HISS": 0.02, "r²SCAN": 0.12}, "emitted_light_eV": {"DD-r²SCAN": 0.57, "HISS": 0.39}, "absorbed_light_that_frees_the_carrier_eV": {"HSE06": 2.06, "DD-r²SCAN": 2.85, "HISS": 2.87, "r²SCAN": 1.02}, "direct_multiphonon_cross_section_at_300_K_cm²": {"HSE06": 6.4e-15, "DD-r²SCAN": 5.6e-16, "HISS": 2.4e-15, "r²SCAN": 7.2e-17}, "its_range_among_the_hybrids_in_decades": 1.1, "in_HSE06": {"coupling_eV_per_u½Å": 0.014, "coupling_taken_at": "N_O–Sn_In(+1)", "Sommerfeld_factor_at_300_K": 1.0, "coefficient_at_300_K_cm³_per_s": 5.2e-08, "cross_section_cm²": {"150 K": 1e-14, "450 K": 4.5e-15}, "its_activation_energy_near_300_K_eV": -0.02}}, "agreement_between_methods": {"the_level_lies": {"in the gap's lower half": "HSE06, DD-r²SCAN, HISS and r²SCAN"}, "the_lower_barrier_on_the_curves_is": {"the hole's": "HSE06, DD-r²SCAN and HISS", "neither, within 0.05 eV or both too high": "r²SCAN"}, "the_electron's_capture_is": {"inverted": "HSE06, DD-r²SCAN, HISS and r²SCAN"}, "the_hole's_capture_is": {"inverted": "HSE06, DD-r²SCAN and HISS", "not inverted": "r²SCAN"}, "range_of_λ_among_the_hybrids_as_percent_of_its_mean": 19}, "atoms_in_HSE06": {"orbital_that_takes_the_carrier": "By Löwdin's projections at x = 0.5 and one k-point, which can make like atoms differ, it has 62% on N1 (mostly p), and 1% on the half of the atoms that is furthest from the defect.", "bonds_and_near_distances_that_change_most_Å_from_+1_to_0": ["In2–N1 2.361 → 2.167", "Ga1–O7 2.089 → 2.269", "In1–N1 2.341 → 2.169", "Ga1–N1 1.990 → 1.921", "In2–O4 2.183 → 2.247", "O6–In2 2.177 → 2.240"], "columns": "atom | place at x = 0, in Å from the defect's middle | move to x = 1, in Å | moments at x = 0 and 1, in μB | Bader charges likewise", "nearest_atoms": ["N1 | 0.78 0.45 0.58 | 0.06 0.04 -0.09 | 0.70 0.00 | -1.22 -1.61", "Sn1 | -0.78 -0.45 -0.58 | 0.06 0.04 0.02 | 0.02 0.00 | 2.50 2.47", "Ga1 | 0.86 0.51 2.56 | 0.01 0.01 -0.15 | 0.02 0.00 | 1.95 1.93", "O1 | -2.38 0.45 0.40 | 0.00 0.01 0.00 | 0.00 0.00 | -1.31 -1.32", "O2 | -0.80 -2.28 0.40 | 0.00 0.00 0.00 | 0.00 0.00 | -1.31 -1.32", "O3 | 0.83 -1.33 -1.58 | -0.02 -0.05 -0.04 | 0.03 0.00 | -1.30 -1.32", "O4 | -0.73 1.39 -1.58 | -0.06 0.01 -0.04 | 0.03 0.00 | -1.30 -1.32", "O5 | -2.33 -1.34 -1.69 | 0.01 0.01 0.01 | 0.00 0.00 | -1.33 -1.33", "In1 | 2.58 -0.41 -0.64 | -0.06 0.01 0.10 | 0.03 0.00 | 1.95 1.92", "In2 | 0.93 2.46 -0.65 | -0.02 -0.06 0.11 | 0.04 0.00 | 1.95 1.92", "O6 | 2.57 1.49 -1.71 | 0.02 0.01 -0.01 | 0.00 0.00 | -1.33 -1.34", "O7 | 0.87 0.51 4.65 | 0.01 0.00 0.03 | 0.00 0.00 | -1.34 -1.34"]}, "curves_in_HSE06": {"columns": "x | Q in u½Å | the cell's energy in eV above its own minimum, of N_O–Sn_In(+1) | of N_O–Sn_In(0). Brackets mark a point that the curve leaves out, as one charge's electrons are changing their state there or before it, and a dash one that wasn't obtained.", "points": ["-1.90 | -5.32 | 2.615 | (5.894)", "-1.40 | -3.93 | 1.406 | 4.284", "-0.92 | -2.58 | 0.602 | 2.876", "-0.45 | -1.25 | 0.141 | 1.702", "0.00 | 0.00 | 0.000 | 0.844", "0.25 | 0.70 | 0.043 | 0.486", "0.50 | 1.40 | 0.173 | 0.221", "0.75 | 2.10 | 0.387 | 0.057", "1.00 | 2.80 | 0.678 | 0.000", "1.40 | 3.91 | (1.212) | 0.151", "1.78 | 4.99 | – | 0.615", "2.16 | 6.06 | – | 1.416", "2.55 | 7.15 | – | 2.617"]}, "host_crystal": {"primitive_cell_Å": ["6.6346 0.0248 0.0275", "-1.6479 2.8543 0.0000", "1.6985 0.9806 8.6074"], "supercell_matrix": [[-2, -3, 1], [0, 3, -1], [-1, -3, -1]], "nearest_image_Å": 13.2, "means_over_directions_in_r²SCAN": {"optical_permittivity": 4.05, "static_permittivity": 11.9, "mean_longitudinal_optical_phonon_meV": 70}, "masses_of_one_band_and_valley_in_HSE06": {"electron": {"density_of_states": 0.25, "harmonic_mean": 0.25}, "hole": {"density_of_states": 2.1, "harmonic_mean": 1.7}}}, "notes_on_the_results": {"notes_with_values_in_HSE06_unless_they_name_another_method": ["In the search for starts this pair at +1 lay above its separated parts at every Fermi level, so there it isn't bound, and would last only while they can't move."]}, "run_times": ["HSE06 relaxation and search for lower electronic states in our DFT code, 3 runs (168 atoms): 24 to 33 s each on one H100.", "HSE06 in our DFT code: both charges' relaxations, the points of both curves, and the searches for lower electronic states (168 atoms): 200 s on one H100.", "HSE06 relaxation of the perfect supercell, and band edges in the primitive cell, in our DFT code (168 atoms): 20 s on one H200.", "HSE06 electron–phonon couplings with the band edges in our DFT code (168 atoms): 167 s on one H100.", "DD-r²SCAN in our DFT code: both charges' relaxations, the points of both curves, and the searches for lower electronic states (168 atoms): 290 s on one H100.", "DD-r²SCAN relaxation of the perfect supercell, and band edges in the primitive cell, in our DFT code (168 atoms): 27 s on one H200.", "HISS in our DFT code: both charges' relaxations, the points of both curves, and the searches for lower electronic states (168 atoms): 311 s on one H100.", "HISS relaxation of the perfect supercell, and band edges in the primitive cell, in our DFT code (168 atoms): 41 s on one H200.", "r²SCAN in our DFT code: both charges' relaxations, the points of both curves, and the searches for lower electronic states (168 atoms): 1,088 s on 32 vCPUs (AMD EPYC 9755).", "r²SCAN relaxation of the perfect supercell, and band edges in the primitive cell, in our DFT code (168 atoms): 18 s on 32 vCPUs (AMD EPYC)."]}